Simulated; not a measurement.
{"formula": "La4ReBr5", "space_group": "C2/m", "property": "electric field gradients and quadrupole couplings", "method": {"name": "r²SCAN+rVV10", "program": "dft", "known_error": "In our tests on 74 crystals, 83 quadrupole couplings of various elements lay typically 10% from the measured ones, and within 25% four times in five, though small ones can be far off."}, "notes": ["The gradients are for atoms at rest. Vzz is the tensor's principal value of largest size. A coupling is the size of eQVzz/h, for the isotope's tabulated quadrupole moment Q (Stone, IAEA, INDC(NDS)-0833, 2021). A site's number counts its element's sites in the structure's order. The gradients are calculated with harder PAW data than usual, which can change the gradients at elements other than Re by about a tenth.", "Spin–orbit coupling is left out, which can move the gradients at and beside Re. In our tests it moved some heavy elements' by next to nothing, and Bi's in Bi₂Se₃ by over half."], "caution": "Some of these results are doubtful; see the notes after them.", "structure": {"cell": {"a": 18.656, "b": 4.293, "c": 9.002, "beta": 108.35}, "sites": [["La", "4i", 0.1483, 0, 0.0771], ["La", "4i", 0.4898, 0, 0.7636], ["Re", "2a", 0, 0, 0], ["Br", "2c", 0, 0, 0.5], ["Br", "4i", 0.3181, 0, 0.6655], ["Br", "4i", 0.3347, 0, 0.1631]], "relaxed_in": "r²SCAN+rVV10", "starting_structure": "a calculated one from the Alexandria database"}, "values": {"sites": {"La1": {"Vzz_1e21_V_per_m2": 8.03, "asymmetry": 0.39, "isotope": "139La", "quadrupole_coupling_size_MHz": 40.0, "highest_NQR_line_MHz": 8.43}, "La2": {"Vzz_1e21_V_per_m2": 6.13, "asymmetry": 0.47, "isotope": "139La", "quadrupole_coupling_size_MHz": 30.5, "highest_NQR_line_MHz": 6.39}, "Re": {"Vzz_1e21_V_per_m2": 50.1, "asymmetry": 0.8, "Vzz_axis": "towards a neighbouring La", "isotope": "187Re", "quadrupole_coupling_size_MHz": 2349, "highest_NQR_line_MHz": 642}, "Br1": {"Vzz_1e21_V_per_m2": -7.67, "asymmetry": 0.47, "isotope": "79Br", "quadrupole_coupling_size_MHz": 57.2, "highest_NQR_line_MHz": 29.7}, "Br2": {"Vzz_1e21_V_per_m2": -3.22, "asymmetry": 0.6, "isotope": "79Br", "quadrupole_coupling_size_MHz": 24.0, "highest_NQR_line_MHz": 12.7}, "Br3": {"Vzz_1e21_V_per_m2": 2.36, "asymmetry": 0.42, "isotope": "79Br", "quadrupole_coupling_size_MHz": 17.6, "highest_NQR_line_MHz": 9.05}}}, "ground_state": {"method": "r²SCAN+rVV10", "program": "dft", "energy_above_hull_meV_per_atom": 49, "magnetic_order": "none"}, "notes_on_the_results": {"notes": ["By Löwdin's projections, Re's d orbitals hold 6.28 electrons, and dxy + dx²−y² − (dxz + dyz)/2 − dz² is +0.11, with z along the axis of Vzz. These counts move charge from anions to cations, so they compare only between sites with like neighbours, and to about 0.03 electron. A positive imbalance makes Vzz more positive, but uneven p orbitals, which aren't counted, often outweigh it.", "At La1, La2, Br1, Br2 and Br3, a coarser mesh of k-points may change the gradient by up to a quarter, or by 0.04 × 10²¹ V/m² where it is small.", "Where the asymmetry is near 1, Vzz's sign and axis say little.", "The remaining notes are on the crystal's structure and ground state.", "Spin–orbit coupling takes the ground state's density of states at the Fermi level from 0.48 to 0.35 per eV per atom."]}, "run_times": {"this_property": ["r²SCAN+rVV10 single point with electric field gradients, 2 runs (10 atoms, 800 eV cutoff): 1.7 min (525 k-points) and 9.2 min (1,323 k-points) on 16 vCPUs.", "r²SCAN+rVV10 single point (10 atoms, 288 k-points): 14 s on 16 vCPUs (AMD EPYC).", "Together these used 3.0 vCPU-hours."]}}